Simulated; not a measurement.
{"formula": "ZrCu4Ag", "space_group": "F-43m", "property": "pair of antisites", "of": {"defect": "Ag and Cu on each other's sites", "charge": 0}, "method": {"name": "r²SCAN supercell, relaxed in a fixed cell", "program": "dft", "known_error": "It wasn't checked against measurement; in our tests larger cells changed it by up to 0.52 eV, and may change it by more where the two atoms aren't neighbours or leave their sites."}, "notes": ["Two nearby atoms of unlike elements, from among Ag, Cu and Zr, were exchanged in a supercell of 48 atoms that repeats every 9.8 Å, and all atoms were relaxed in the fixed cell."], "values": {"energy_to_exchange_two_nearby_atoms_eV": 0.89}, "structure": {"cell": {"a": 6.935}, "sites": [["Zr", "4a", 0, 0, 0], ["Cu", "16e", 0.6244, 0.6244, 0.6244], ["Ag", "4c", 0.25, 0.25, 0.25]], "relaxed_in": "r²SCAN", "starting_structure": "a calculated one from the Materials Project"}, "ground_state": {"method": "r²SCAN", "program": "dft", "energy_above_hull_meV_per_atom": 0, "magnetic_order": "none"}, "notes_on_the_results": {"notes": ["The cheapest pair is Ag–Cu (2.87 Å), whose exchange takes 0.89 eV.", "The mean distance to the atoms that were nearest to each site goes from 2.91 to 2.89 Å with Cu on Ag's site (4 Zr, 11 Cu and 1 Ag, which end at 2.80 to 3.02 Å) and from 2.45 to 2.52 Å with Ag on Cu's site (6 Cu).", "A learned potential (PET-OMat) gave DFT its first guess, and found no other low minimum by pushing the atoms around this pair, leaving aside any in which it goes back. Further pairs were relaxed only with that potential, which puts Ag–Zr (3.00 Å) and Cu–Zr (2.88 Å) higher, though it can misrank them."]}, "run_times": {"this_property": ["The learned potential PET-OMat, relaxations of a supercell with an antisite pair (48 atoms, 3 defect positions): 26 s on 16 vCPUs (AMD EPYC).", "r²SCAN relaxation in a fixed cell, 2 runs (48 atoms, 3×3×3 k-mesh): 50 s (3 steps) and 52 s (4 steps) on 16 vCPUs (AMD EPYC).", "r²SCAN single point, 3 runs (48 atoms): from 76 s (3×3×3 k-mesh, spin-polarised) to 2.6 min (6×6×6 k-mesh) on 16 vCPUs (AMD EPYC), summing to 5.3 min.", "r²SCAN single point, 2 runs (6 atoms): 6 s (6×6×6 k-mesh) and 15 s (12×12×12 k-mesh) on 4 vCPUs (Intel Xeon).", "Together these used 2.0 vCPU-hours.", "Its runs, timed or not, include those on the perfect crystal."]}}